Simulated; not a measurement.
{"material": "amorphous SiO₂/largely crystalline HfO₂ with an oxide layer of 75% Ti and 25% Eu", "family": "dipole layers between amorphous silica and largely crystalline hafnia", "design": {"dopant": "Eu", "codopant": "Ti", "share": 75}, "added_cations_1e14_per_cm2": {"Eu": 1.81, "Ti": 5.44}, "method": "Learned potentials made this structure. NEP89 quenched the two films, and PET-MAD relaxed them, and then, with every mass set to 25 u, melted the middle of the stack at 5000 K, held it at 3200 K for 4.5 ps, cooled it to 1400 K in 9 ps and then to 100 K, and relaxed it. r²SCAN in VASP at 420 eV (PAW, Γ point, dipole correction) then relaxed it for up to 12 steps, towards 0.12 eV/Å. Atoms tagged 0 stayed where the potentials put them, and those tagged 2 moved as one body. A threshold shift is the vacuum step of a blank, which is the same stack with a layer of HfO₂, less this stack's. The learned potential is poor for open 4f shells, so it melted Y in place of Eu, and only the DFT relaxation tells the two apart. There Eu is trivalent, with its 4f electrons held in the core, so their levels are left out of the gap. Our DFT code has no PAW file of Eu, Gd or Yb with 4f in the core, so VASP calculated these cells. The undoped ones are our DFT code's.", "check_against_measurements": "This method missed its check: for six elements, differences between mean shifts were 0.32 V off, where 0.25 was allowed and predicting no change gives 0.44. That supports a large change's direction, and not its size. The other quantities are unchecked. No measured shift was compared for Eu. Measured with Ti alone, in other stacks: about +0.25 V for 1 nm of its oxide (Maeng et al., Applied Physics Letters 96, 082905, 2010).", "limits": "There is no silicon channel, gate metal or fixed charge, and the layer was put at the interface by hand. The potentials have no explicit long-range electrostatics. PET-MAD's energies favour large dipoles more than r²SCAN's do, so it probably exaggerates differences between layers. The slab's free faces can set its gap. The melt's height is fixed by an assumed volume for each oxide, which the added thickness mostly repeats.", "note": "This is one small glass. Its step scatters from glass to glass by 0.6 to 1.2 V, depending on the layer, so only the mean of many is a prediction. A state's shares are of its weight inside VASP's PAW spheres, and another division would give other shares.", "zero_of_the_shifts": "The blank only adds HfO₂ to HfO₂, which should shift nothing, yet its vacuum step lies 0.26 ± 0.05 V from that of the stack with no layer, for an unknown cause. So the zero of these shifts is unsure by about that much, and those from the blank were mostly more negative than the measured ones. This layer's mean shift is negative from the blank and positive from the stack with no layer, so the calculation doesn't show which way it moves a threshold.", "threshold_shift_of_all_cells_V": {"mean": -0.197, "standard_error": 0.057, "cells": 125, "mean_from_the_stack_with_no_layer": 0.061}, "r2SCAN": {"vacuum_step_hafnia_less_silica_eV": -0.999, "slab_gap_eV": 3.295, "highest_filled_state_shares": {"O": 0.91, "Si": 0.0, "Hf": 0.04, "Ti": 0.01, "Eu": 0.03}, "lowest_empty_state_shares": {"O": 0.12, "Si": 0.01, "Hf": 0.0, "Ti": 0.87, "Eu": 0.01}, "threshold_shift_V": -0.008, "largest_force_left_eV_per_angstrom": 0.223, "dopants": {"Eu": {"effective_coordination_number": 5.14, "oxygen_bond_angstrom": 2.326, "share_of_its_oxygens_on_Si": 0.4, "share_of_its_oxygens_on_Hf": 0.6}, "Ti": {"effective_coordination_number": 4.05, "oxygen_bond_angstrom": 1.861, "share_of_its_oxygens_on_Si": 0.48, "share_of_its_oxygens_on_Hf": 0.44}}, "Si_O_Si_bridges": 40, "oxygens_on_one_Si": 16, "O_O_bonds": 0}, "structure_from_the_learned_potentials": {"cell_angstrom": [10.5, 10.5, 29.0], "elements": "O Si O Si O O O O O O Si O Si O O O O Si O Si O O O Si O O Si O O O O Si Si Si O O Si O Si O O O O O O O Si Si Si O Si O Si Si O Si O O O O Si O Si Si O O O O O O Si O O Hf O O Hf Hf Hf Hf O Hf O O Hf O Hf Hf Hf Hf O Hf O O O Hf O O Hf Hf O O O O O O O O O O O Hf Hf O O O O O Hf O Hf Hf O Hf Hf O O O Hf O O O O O O O Hf O O O O O O O O Ti O O O O O Ti O O Ti Eu O Ti O O Eu O O O Ti Ti O", "tags": "01110011101001001010010001100110000011100011000111010000011110111111101121121222211212222111122112211222212212121121222121121112222112111112121111111111111111111111111", "positions_angstrom": [[3.092, 1.121, 7.639], [9.892, 8.509, 11.225], [2.859, 5.792, 10.2], [5.902, 9.932, 12.722], [2.183, 6.984, 5.848], [3.866, 6.94, 7.889], [1.572, 2.355, 9.507], [0.078, 7.225, 10.491], [3.503, 10.379, 17.514], [9.058, 6.115, 8.557], [2.01, 9.757, 11.354], [5.565, 9.463, 7.481], [1.804, 0.98, 8.605], [6.379, 5.894, 12.084], [3.583, 2.873, 5.825], [0.832, 9.074, 6.486], [9.602, 2.609, 10.374], [8.568, 6.41, 7.047], [2.139, 10.409, 9.847], [7.041, 9.083, 8.042], [3.903, 4.361, 8.122], [9.201, 7.871, 12.525], [1.005, 6.893, 8.16], [4.42, 4.039, 6.608], [9.868, 6.897, 6.157], [3.867, 6.362, 12.863], [7.672, 10.194, 10.482], [9.535, 0.22, 5.478], [8.294, 2.97, 8.108], [0.99, 3.408, 11.992], [2.602, 8.243, 11.356], [8.001, 0.454, 6.011], [0.483, 0.132, 6.213], [3.167, 1.306, 6.034], [6.786, 10.088, 5.273], [8.024, 4.979, 6.424], [0.348, 4.32, 13.229], [5.39, 5.647, 9.741], [6.034, 4.77, 10.947], [7.524, 7.674, 7.289], [7.779, 2.079, 5.832], [0.487, 0.898, 7.66], [6.737, 9.177, 9.618], [7.111, 4.483, 14.77], [7.997, 10.326, 7.54], [5.934, 3.531, 6.815], [3.774, 6.914, 6.244], [8.141, 2.7, 9.711], [2.172, 9.788, 14.302], [0.456, 9.606, 11.706], [7.532, 3.424, 6.756], [5.834, 6.881, 14.515], [3.947, 5.738, 8.995], [5.308, 9.598, 5.884], [4.627, 8.132, 5.532], [0.841, 7.464, 6.636], [4.285, 0.281, 5.466], [7.498, 1.233, 10.002], [5.056, 0.658, 12.015], [2.523, 10.389, 12.799], [0.574, 3.263, 10.399], [4.343, 5.45, 5.78], [0.022, 6.202, 9.239], [5.434, 6.904, 12.955], [7.3, 3.924, 10.376], [0.855, 8.82, 14.387], [0.956, 5.816, 12.872], [0.45, 4.742, 9.738], [9.072, 9.428, 10.184], [1.712, 0.873, 5.402], [8.057, 3.297, 14.14], [5.03, 3.665, 11.628], [3.754, 3.164, 21.72], [8.661, 6.7, 19.38], [5.871, 10.303, 14.278], [8.954, 8.41, 23.675], [7.531, 6.694, 15.913], [10.251, 3.159, 23.303], [2.34, 8.412, 22.202], [5.003, 3.16, 23.304], [6.475, 10.16, 21.912], [9.87, 10.146, 19.666], [4.564, 2.568, 14.451], [9.004, 6.659, 21.717], [3.315, 10.054, 19.517], [8.954, 1.412, 23.674], [10.251, 6.659, 23.302], [10.252, 10.159, 23.304], [7.588, 1.41, 22.199], [3.298, 3.39, 19.464], [10.321, 8.012, 19.391], [6.601, 4.503, 18.342], [5.409, 8.426, 12.395], [9.003, 10.159, 21.717], [3.705, 8.413, 23.678], [8.417, 1.366, 17.175], [10.14, 3.212, 17.508], [3.705, 4.916, 23.679], [2.339, 4.913, 22.203], [4.537, 6.784, 19.713], [6.415, 6.607, 19.04], [0.895, 4.91, 23.725], [3.705, 1.413, 23.677], [8.955, 4.911, 23.675], [1.226, 6.662, 21.914], [5.552, 8.387, 16.748], [9.005, 3.16, 21.716], [6.148, 8.409, 23.723], [0.755, 3.949, 14.793], [6.476, 3.159, 21.914], [8.425, 5.308, 17.395], [5.002, 10.159, 23.304], [4.983, 10.103, 16.028], [8.087, 0.09, 18.924], [6.147, 1.41, 23.725], [3.407, 6.617, 18.135], [1.226, 3.16, 21.915], [1.226, 10.162, 21.915], [7.589, 4.91, 22.199], [5.046, 8.852, 19.482], [2.338, 1.411, 22.203], [1.358, 6.743, 18.853], [8.137, 7.796, 17.579], [7.588, 8.41, 22.2], [6.816, 9.038, 18.42], [7.83, 8.426, 20.151], [10.13, 1.603, 19.919], [3.754, 10.161, 21.719], [5.002, 6.659, 23.303], [6.475, 6.659, 21.912], [3.754, 6.663, 21.719], [7.881, 4.81, 20.066], [0.929, 5.689, 17.101], [0.897, 8.41, 23.727], [10.318, 5.396, 19.463], [2.958, 1.466, 20.118], [9.514, 3.451, 19.509], [2.347, 5.045, 20.058], [7.825, 2.761, 18.568], [0.897, 1.409, 23.727], [2.581, 8.174, 20.085], [6.147, 4.909, 23.725], [10.056, 0.143, 17.248], [3.689, 4.782, 15.492], [7.106, 2.454, 13.115], [5.346, 2.285, 12.796], [8.515, 2.358, 15.389], [5.698, 3.128, 17.034], [7.382, 10.07, 12.056], [8.334, 8.389, 15.01], [3.456, 8.966, 14.941], [5.398, 4.098, 15.598], [1.953, 0.526, 15.381], [1.498, 8.285, 17.2], [2.406, 6.517, 11.804], [3.91, 6.909, 16.014], [5.854, 5.633, 16.72], [9.777, 7.79, 14.256], [1.352, 10.23, 18.979], [4.95, 4.542, 19.499], [2.502, 2.855, 15.626], [2.73, 3.023, 17.678], [6.643, 0.254, 16.994], [9.408, 6.125, 15.129], [1.372, 10.018, 17.137], [10.149, 4.734, 16.454], [9.246, 3.984, 13.247]]}, "structure_after_r2SCAN": {"cell_angstrom": [10.5, 10.5, 29.0], "elements": "O Si O Si O O O O O O Si O Si O O O O Si O Si O O O Si O O Si O O O O Si Si Si O O Si O Si O O O O O O O Si Si Si O Si O Si Si O Si O O O O Si O Si Si O O O O O O Si O O Hf O O Hf Hf Hf Hf O Hf O O Hf O Hf Hf Hf Hf O Hf O O O Hf O O Hf Hf O O O O O O O O O O O Hf Hf O O O O O Hf O Hf Hf O Hf Hf O O O Hf O O O O O O O Hf O O O O O O O O Ti O O O O O Ti O O Ti Eu O Ti O O Eu O O O Ti Ti O", "tags": "01110011101001001010010001100110000011100011000111010000011110111111101121121222211212222111122112211222212212121121222121121112222112111112121111111111111111111111111", "positions_angstrom": [[3.092, 1.121, 7.639], [9.963, 8.554, 11.117], [2.9, 5.823, 10.228], [6.196, 10.139, 12.593], [2.183, 6.984, 5.848], [3.866, 6.94, 7.889], [1.602, 2.345, 9.517], [0.086, 7.234, 10.442], [3.963, 10.921, 17.252], [9.058, 6.115, 8.557], [2.118, 9.812, 11.303], [5.565, 9.463, 7.481], [1.804, 0.98, 8.605], [6.611, 6.104, 11.93], [3.583, 2.873, 5.825], [0.832, 9.074, 6.486], [9.643, 2.661, 10.39], [8.568, 6.41, 7.047], [2.136, 10.385, 9.779], [7.041, 9.083, 8.042], [3.903, 4.361, 8.122], [9.198, 7.982, 12.402], [1.005, 6.893, 8.16], [4.42, 4.039, 6.608], [9.868, 6.897, 6.157], [4.181, 6.611, 12.912], [7.862, 10.267, 10.345], [9.535, 0.22, 5.478], [8.294, 2.97, 8.108], [1.092, 3.536, 11.937], [2.822, 8.351, 11.289], [8.001, 0.454, 6.011], [0.483, 0.132, 6.213], [3.167, 1.306, 6.034], [6.786, 10.088, 5.273], [8.024, 4.979, 6.424], [0.513, 4.549, 13.11], [5.384, 5.616, 9.755], [6.138, 4.858, 10.983], [7.524, 7.674, 7.289], [7.779, 2.079, 5.832], [0.487, 0.898, 7.66], [6.876, 9.18, 9.627], [7.112, 4.308, 14.596], [7.997, 10.326, 7.54], [5.934, 3.531, 6.815], [3.774, 6.914, 6.244], [8.185, 2.751, 9.71], [2.506, 10.059, 14.17], [0.591, 9.528, 11.728], [7.532, 3.424, 6.756], [6.32, 7.231, 14.353], [3.947, 5.738, 8.995], [5.308, 9.598, 5.884], [4.627, 8.132, 5.532], [0.841, 7.464, 6.636], [4.285, 0.281, 5.466], [7.55, 1.276, 9.89], [5.296, 0.89, 12.0], [2.671, 10.613, 12.619], [0.624, 3.298, 10.375], [4.343, 5.45, 5.78], [0.027, 6.199, 9.225], [5.769, 7.149, 12.845], [7.344, 3.974, 10.356], [1.306, 8.952, 14.27], [1.16, 6.02, 12.72], [0.5, 4.739, 9.654], [9.288, 9.551, 10.027], [1.712, 0.873, 5.402], [8.302, 3.378, 13.984], [5.245, 3.828, 11.908], [4.439, 3.717, 21.438], [9.311, 7.259, 19.108], [6.357, 10.597, 14.112], [9.64, 8.963, 23.392], [7.901, 7.356, 15.895], [10.936, 3.712, 23.02], [3.025, 8.964, 21.919], [5.688, 3.712, 23.022], [7.16, 10.712, 21.63], [10.391, 10.6, 19.386], [4.965, 2.449, 14.814], [9.689, 7.212, 21.434], [3.891, 10.612, 19.26], [9.639, 1.965, 23.392], [10.936, 7.212, 23.02], [10.938, 10.711, 23.021], [8.274, 1.962, 21.916], [4.093, 3.913, 19.132], [10.975, 8.48, 19.135], [7.12, 5.097, 18.276], [5.628, 8.664, 12.268], [9.688, 10.711, 21.435], [4.391, 8.965, 23.396], [8.983, 1.856, 17.092], [10.554, 3.683, 17.186], [4.39, 5.469, 23.396], [3.024, 5.466, 21.92], [5.119, 7.37, 19.468], [7.025, 7.262, 18.7], [1.581, 5.463, 23.442], [4.39, 1.966, 23.395], [9.64, 5.464, 23.393], [1.911, 7.214, 21.631], [6.163, 8.858, 16.491], [9.69, 3.713, 21.434], [6.833, 8.962, 23.44], [1.004, 4.299, 14.652], [7.162, 3.712, 21.631], [8.927, 5.924, 17.261], [5.688, 10.712, 23.021], [5.492, 10.642, 15.846], [8.554, 0.672, 18.775], [6.832, 1.962, 23.443], [4.022, 7.049, 17.882], [1.911, 3.713, 21.633], [1.911, 10.714, 21.632], [8.275, 5.462, 21.917], [5.623, 9.459, 19.21], [3.023, 1.964, 21.921], [1.997, 7.167, 18.623], [8.793, 8.45, 17.367], [8.274, 8.963, 21.917], [7.375, 9.591, 18.212], [8.534, 9.005, 19.879], [10.583, 2.105, 19.53], [4.439, 10.714, 21.437], [5.687, 7.212, 23.02], [7.16, 7.212, 21.63], [4.44, 7.215, 21.436], [8.516, 5.404, 19.834], [1.456, 6.211, 16.797], [1.582, 8.963, 23.444], [10.94, 5.863, 19.157], [3.669, 2.027, 19.828], [10.073, 3.982, 19.239], [3.048, 5.574, 19.787], [8.314, 3.369, 18.322], [1.582, 1.962, 23.444], [3.24, 8.683, 19.807], [6.832, 5.461, 23.442], [10.546, 0.517, 17.164], [4.097, 4.998, 15.339], [7.486, 2.445, 12.914], [5.676, 2.386, 12.987], [8.921, 2.527, 15.206], [5.661, 3.682, 17.57], [7.664, 10.204, 11.926], [8.743, 8.92, 14.828], [3.908, 9.446, 14.764], [5.66, 4.249, 15.768], [2.165, 0.82, 15.194], [2.155, 8.695, 17.036], [2.688, 6.655, 11.828], [4.353, 7.301, 15.732], [6.385, 5.915, 16.513], [10.074, 8.165, 14.018], [1.913, 10.741, 18.816], [5.629, 5.321, 19.556], [2.681, 3.123, 15.635], [2.914, 3.575, 17.655], [7.116, 0.799, 16.833], [9.653, 6.567, 14.948], [1.882, 10.416, 16.985], [10.56, 5.311, 16.255], [9.404, 4.281, 13.174]]}, "run_times": ["melt and quench of 2 cells with the learned potential PET-MAD, 64 runs (167 atoms): 2,162 to 5,588 s each on 4 vCPUs (AMD EPYC, Intel Xeon).", "r²SCAN relaxation in VASP, 128 runs (167 atoms): 905 to 18,581 s each on 16 vCPUs (AMD EPYC, Intel Xeon).", "HSE06 single point in VASP, 4 runs (167 atoms): 1,545 to 2,309 s each on 16 vCPUs (AMD EPYC)."]}